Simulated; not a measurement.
{"material": "NbSi₂ on α-Ga₂O₃(0001)", "family": "contacts to zinc oxide and gallium oxide", "design": {"semiconductor": "alpha-Ga2O3", "face": "(0001)", "contact": "NbSi2"}, "name": "NbSi₂ on α-Ga₂O₃(0001)", "semiconductor": "alpha-Ga2O3", "semiconductor_face": "(0001)", "contact": "NbSi2", "contact_structure": "CrSi₂ type", "contact_space_group": "P6_222", "spin": "none, so any magnetic order is left out", "terminating_element": null, "segregated_element": null, "method": "Periodic cells of alternating semiconductor and contact, each with two interfaces and its own orientation of the contact, which takes the strain. The learned potential PET-MAD chose each cell's endings and arrangement. Our DFT code then relaxed all but the semiconductor's middle in r²SCAN (PAW, 480 eV). A barrier joins r²SCAN's Fermi level to the bulk's HSE06 band edges through the electrostatic potential in that middle, with spin–orbit coupling in the valence edge. It and the interface energy are means of the cell's two interfaces. The interface energy is against the bulk semiconductor and the strained contact, whose strain energy is the learned potential's, at the chemical potentials given, which are in the middle of any range that is left free, and against the pure element for any added atoms. That with no reservoir has each cell at the potentials that favour it least, of those that the two crystals allow. A relaxation has settled once its forces are under 0.12 eV/Å and the next step promises under 0.03 eV, or once they are under 0.35 eV/Å and two steps have gained under 0.03 eV.", "check_against_measurements": {"summary": "This method failed its comparison with measurements on such contacts. Against published electron barriers of 28 contacts on ZnO and β-Ga₂O₃, it was 0.57 eV off (root mean square), and 0.28 eV too low on average. The difference between two contacts was 0.75 eV off, which is worse than the 0.25 eV of predicting none, as it makes barriers vary with the metal far more than measured ones do. Compounds and interface energies are unchecked. That comparison came before the search was made to favour stoichiometric faces, and a rerun of most of its cases was still worse than predicting none. The calculated gaps of ZnO and β-Ga₂O₃ are only 2.50 and 4.19 eV, against a measured 3.35 (as quoted in Allen's thesis, University of Canterbury, 2008) and 4.88 (as quoted by Mock et al., Physical Review B 96, 245205, 2017), so hole barriers are probably too low. So these values are this method's, and aren't known to be a real contact's.", "properties": {}}, "notes": ["every interface is clean and at 0 K; the search lets the outer 3 to 4 Å of each crystal mix, which for a reactive metal can take up most or all of the contact, as that may be only 11 Å thick", "the search is short and can miss the lowest arrangement, and the barriers have no image lowering or band bending", "the k-mesh is shifted to leave out the zone's centre, so states at a band's very edge aren't sampled; a negative barrier means that the Fermi level lies in the band, and its size is rough", "VASP supplied the band edges' small steps from the k-mesh to the true extrema, and the spin–orbit shift", "in choosing the cells, any more or less O than a stoichiometric face has was priced at whichever end of the semiconductor's range of chemical potentials favours it least"], "caution": "Some of these results are doubtful; see the notes after them.", "electron_barrier_eV": 1.41, "hole_barrier_eV": 3.22, "hse06_band_gap_eV": 4.62, "interface_energy_J_per_m2": -0.28, "interface_energy_with_no_reservoir_J_per_m2": 1.65, "values_are": "means over the cells", "cells_without_a_result": 0, "barrier_standard_error_eV": 0.27, "barrier_standard_error_is": "from the 0.27 eV by which such a contact's cells usually scatter", "chemical_potentials_against_the_elements_eV": {"Ga": -2.59, "O": -1.72, "Nb": -0.8, "Si": -0.4}, "cells": [{"contact_face": "(0001)", "contact_strains_percent": [3.9, 3.9], "area_angstrom2": 43.0, "formula": "Ga32Nb16O54Si32", "electron_barrier_eV": 1.41, "hole_barrier_eV": 3.22, "interface_energy_J_per_m2": -0.28, "k_mesh": [6, 4, 1], "largest_force_eV_per_angstrom": 0.156, "relaxation_settled": true, "thickest_mixed_layer_angstrom": 0.0, "contact_atoms": 48, "contact_atoms_over_3.6_angstrom_from_the_semiconductors": 36, "structure_from_the_learned_potential": {"lattice_angstrom": [[4.984, 0.0, 0.0], [0.0, 8.633, 0.0], [1.249, 0.684, 36.635]], "species": ["Si", "Si", "Si", "Si", "Nb", "Nb", "Nb", "Nb", "Si", "Si", "Si", "Si", "O", "O", "O", "O", "O", "O", "Ga", "Ga", "Ga", "Ga", "O", "O", "O", "O", "O", "O", "Ga", "Ga", "Ga", "Ga", "O", "O", "O", "O", "O", "O", "Ga", "Ga", "Ga", "Ga", "O", "O", "O", "O", "O", "O", "Ga", "Ga", "Ga", "Ga", "O", "O", "O", "O", "O", "O", "Ga", "Ga", "Ga", "Ga", "O", "O", "O", "O", "O", "O", "Ga", "Ga", "Ga", "Ga", "O", "O", "O", "O", "O", "O", "Ga", "Ga", "Ga", "Ga", "O", "O", "O", "O", "O", "O", "Ga", "Ga", "Ga", "Ga", "O", "O", "O", "O", "O", "O", "Si", "Si", "Si", "Si", "Nb", "Nb", "Nb", "Nb", "Si", "Si", "Si", "Si", "Si", "Si", "Nb", "Nb", "Si", "Si", "Nb", "Nb", "Si", "Si", "Si", "Si", "Si", "Si", "Nb", "Nb", "Si", "Si", "Si", "Si", "Nb", "Nb", "Si", "Si"], "cartesian_positions_angstrom": [[2.833, 6.436, -13.0], [0.341, 2.12, -13.0], [0.379, 8.037, -12.986], [2.871, 3.72, -12.986], [2.847, 0.77, -12.838], [0.355, 5.086, -12.838], [4.098, 7.238, -10.867], [1.606, 2.922, -10.867], [1.498, 8.555, -10.664], [3.991, 4.239, -10.664], [1.745, 5.902, -10.656], [4.237, 1.586, -10.656], [1.52, 5.645, -9.014], [4.014, 1.33, -9.014], [1.627, 0.132, -9.003], [4.12, 4.448, -9.003], [4.263, 7.141, -8.987], [1.77, 2.825, -8.987], [4.984, 0.013, -7.996], [2.492, 4.33, -7.996], [4.986, 5.752, -7.691], [2.494, 1.435, -7.692], [3.28, 5.638, -6.738], [0.788, 1.321, -6.739], [3.449, 0.027, -6.737], [0.957, 4.343, -6.737], [3.242, 2.978, -6.739], [0.749, 7.295, -6.738], [-0.002, 2.88, -5.926], [2.49, 7.197, -5.925], [4.984, -0.001, -5.253], [2.492, 4.315, -5.253], [1.74, 8.502, -4.491], [4.228, 1.573, -4.491], [1.508, 2.875, -4.492], [4.233, 4.186, -4.492], [1.736, 5.889, -4.492], [4.0, 7.191, -4.493], [2.492, 1.439, -3.657], [0.0, 5.755, -3.657], [0.0, 2.878, -3.064], [2.492, 7.194, -3.064], [0.757, 4.445, -2.24], [3.249, 2.75, -2.24], [0.979, 1.439, -2.24], [3.249, 0.128, -2.24], [0.757, 7.066, -2.24], [3.471, 5.755, -2.24], [2.492, 4.316, -1.417], [0.0, 0.0, -1.417], [2.492, 1.439, -0.823], [0.0, 5.755, -0.823], [4.228, 1.311, 0.0], [1.736, 3.006, 0.0], [4.005, 4.316, 0.0], [1.736, 5.627, 0.0], [4.228, 7.322, 0.0], [1.513, 8.633, 0.0], [0.0, 2.878, 0.823], [2.492, 7.194, 0.823], [2.492, 4.316, 1.417], [4.984, 8.633, 1.417], [3.249, 5.884, 2.24], [0.757, 4.188, 2.24], [3.471, 2.878, 2.24], [0.757, 1.567, 2.24], [3.249, 8.505, 2.24], [0.979, 7.194, 2.24], [0.0, 5.755, 3.064], [2.492, 1.439, 3.064], [0.0, 2.878, 3.657], [2.492, 7.194, 3.657], [1.737, 2.748, 4.496], [4.233, 4.447, 4.494], [1.509, 5.756, 4.495], [4.227, 7.057, 4.49], [1.738, 0.133, 4.487], [4.001, 1.443, 4.493], [2.495, 4.319, 5.261], [4.983, 8.632, 5.249], [-0.001, 5.751, 5.924], [2.488, 1.442, 5.923], [0.787, 7.318, 6.723], [3.445, 8.608, 6.724], [0.749, 1.344, 6.739], [3.242, 5.648, 6.741], [3.273, 3.002, 6.749], [0.95, 4.288, 6.75], [2.492, 7.198, 7.673], [4.98, 2.88, 7.695], [4.981, -0.008, 7.989], [2.488, 4.306, 8.014], [1.758, 5.808, 8.978], [4.252, 1.482, 8.977], [4.044, 7.294, 8.98], [1.598, 8.479, 9.001], [1.533, 2.993, 9.027], [4.08, 4.156, 9.054], [1.774, 0.101, 10.644], [3.956, 7.102, 10.641], [1.534, 2.658, 10.664], [4.194, 4.539, 10.675], [1.606, 5.822, 10.867], [4.094, 1.464, 10.867], [2.845, 3.623, 12.826], [0.353, 7.941, 12.831], [0.426, 2.173, 12.966], [0.282, 5.071, 12.983], [2.92, 6.484, 12.985], [2.769, 0.758, 12.996], [2.79, 2.17, 15.066], [0.3, 6.486, 15.065], [2.849, 7.934, 15.108], [0.356, 3.616, 15.098], [0.415, 0.757, 15.064], [2.91, 5.072, 15.066], [4.093, 1.458, 17.227], [1.602, 5.773, 17.227], [4.1, 7.13, 17.241], [1.605, 2.817, 17.24], [4.093, 4.413, 17.24], [1.597, 0.099, 17.24], [2.781, 0.778, 19.38], [0.289, 5.094, 19.381], [2.846, 3.613, 19.395], [0.354, 7.929, 19.395], [0.423, 2.13, 19.385], [2.915, 6.446, 19.385], [2.815, 2.128, 21.554], [0.323, 6.445, 21.554], [2.851, 7.929, 21.52], [0.358, 3.612, 21.52], [0.402, 0.778, 21.56], [2.894, 5.094, 21.56]]}, "structure_relaxed_in_r2scan": {"lattice_angstrom": [[4.984, 0.0, 0.0], [0.0, 8.633, 0.0], [1.244, 0.719, 36.628]], "species": ["Si", "Si", "Si", "Si", "Nb", "Nb", "Nb", "Nb", "Si", "Si", "Si", "Si", "O", "O", "O", "O", "O", "O", "Ga", "Ga", "Ga", "Ga", "O", "O", "O", "O", "O", "O", "Ga", "Ga", "Ga", "Ga", "O", "O", "O", "O", "O", "O", "Ga", "Ga", "Ga", "Ga", "O", "O", "O", "O", "O", "O", "Ga", "Ga", "Ga", "Ga", "O", "O", "O", "O", "O", "O", "Ga", "Ga", "Ga", "Ga", "O", "O", "O", "O", "O", "O", "Ga", "Ga", "Ga", "Ga", "O", "O", "O", "O", "O", "O", "Ga", "Ga", "Ga", "Ga", "O", "O", "O", "O", "O", "O", "Ga", "Ga", "Ga", "Ga", "O", "O", "O", "O", "O", "O", "Si", "Si", "Si", "Si", "Nb", "Nb", "Nb", "Nb", "Si", "Si", "Si", "Si", "Si", "Si", "Nb", "Nb", "Si", "Si", "Nb", "Nb", "Si", "Si", "Si", "Si", "Si", "Si", "Nb", "Nb", "Si", "Si", "Si", "Si", "Nb", "Nb", "Si", "Si"], "cartesian_positions_angstrom": [[2.814, 6.43, -12.959], [0.322, 2.115, -12.958], [0.324, 8.101, -12.952], [2.817, 3.783, -12.952], [2.815, 0.793, -12.814], [0.322, 5.109, -12.814], [4.067, 7.264, -10.851], [1.576, 2.948, -10.85], [1.514, 8.514, -10.637], [4.004, 4.199, -10.636], [1.682, 5.97, -10.623], [4.173, 1.656, -10.622], [1.518, 5.624, -8.999], [4.01, 1.307, -8.999], [1.619, 0.137, -8.99], [4.111, 4.453, -8.989], [4.26, 7.125, -8.929], [1.767, 2.808, -8.928], [4.976, -0.007, -7.994], [2.484, 4.309, -7.993], [4.972, 5.753, -7.699], [2.48, 1.437, -7.699], [3.271, 5.625, -6.722], [0.779, 1.308, -6.722], [3.44, 0.028, -6.726], [0.948, 4.345, -6.725], [3.239, 2.972, -6.715], [0.747, 7.289, -6.716], [-0.001, 2.877, -5.928], [2.491, 7.194, -5.928], [4.986, -0.001, -5.26], [2.494, 4.316, -5.26], [1.737, 8.5, -4.474], [4.23, 1.569, -4.477], [1.508, 2.878, -4.479], [4.229, 4.184, -4.474], [1.738, 5.886, -4.476], [4.0, 7.194, -4.479], [2.492, 1.439, -3.657], [0.0, 5.755, -3.657], [0.0, 2.878, -3.064], [2.492, 7.194, -3.064], [0.757, 4.445, -2.24], [3.249, 2.75, -2.24], [0.979, 1.439, -2.24], [3.249, 0.128, -2.24], [0.757, 7.066, -2.24], [3.471, 5.755, -2.24], [2.492, 4.316, -1.417], [0.0, 0.0, -1.417], [2.492, 1.439, -0.823], [0.0, 5.755, -0.823], [4.228, 1.311, 0.0], [1.736, 3.006, 0.0], [4.005, 4.316, 0.0], [1.736, 5.627, 0.0], [4.228, 7.322, 0.0], [1.513, 8.633, 0.0], [0.0, 2.878, 0.823], [2.492, 7.194, 0.823], [2.492, 4.316, 1.417], [4.984, 8.633, 1.417], [3.249, 5.884, 2.24], [0.757, 4.188, 2.24], [3.471, 2.878, 2.24], [0.757, 1.567, 2.24], [3.249, 8.505, 2.24], [0.979, 7.194, 2.24], [0.0, 5.755, 3.064], [2.492, 1.439, 3.064], [0.0, 2.878, 3.657], [2.492, 7.194, 3.657], [1.74, 2.75, 4.481], [4.229, 4.448, 4.476], [1.508, 5.751, 4.48], [4.229, 7.06, 4.474], [1.735, 0.136, 4.467], [3.998, 1.441, 4.478], [2.497, 4.318, 5.265], [4.985, 8.633, 5.25], [-0.0, 5.752, 5.927], [2.488, 1.444, 5.926], [0.783, 7.326, 6.699], [3.437, 8.604, 6.705], [0.745, 1.352, 6.709], [3.238, 5.647, 6.713], [3.267, 3.007, 6.744], [0.937, 4.285, 6.742], [2.483, 7.194, 7.677], [4.97, 2.875, 7.71], [4.97, 0.005, 7.976], [2.47, 4.324, 8.008], [1.769, 5.829, 8.917], [4.27, 1.49, 8.923], [4.064, 7.288, 8.946], [1.594, 8.504, 8.96], [1.529, 3.01, 9.025], [4.06, 4.166, 9.058], [1.798, 0.068, 10.602], [3.887, 7.208, 10.607], [1.546, 2.626, 10.643], [4.098, 4.638, 10.654], [1.575, 5.889, 10.853], [4.03, 1.523, 10.849], [2.811, 3.66, 12.795], [0.329, 7.974, 12.791], [0.36, 2.184, 12.927], [0.27, 5.125, 12.939], [2.882, 6.518, 12.946], [2.726, 0.804, 12.955], [2.763, 2.204, 15.038], [0.277, 6.532, 15.039], [2.812, 7.975, 15.095], [0.32, 3.657, 15.059], [0.369, 0.795, 15.036], [2.868, 5.123, 15.037], [4.056, 1.507, 17.221], [1.574, 5.826, 17.22], [4.06, 7.159, 17.223], [1.568, 2.843, 17.213], [4.065, 4.485, 17.214], [1.57, 0.174, 17.223], [2.737, 0.843, 19.386], [0.24, 5.154, 19.386], [2.812, 3.667, 19.383], [0.322, 7.983, 19.386], [0.402, 2.178, 19.387], [2.892, 6.491, 19.388], [2.776, 2.188, 21.562], [0.282, 6.501, 21.562], [2.812, 7.985, 21.515], [0.321, 3.668, 21.517], [0.36, 0.832, 21.562], [2.851, 5.146, 21.562]]}}], "notes_on_the_results": {"notes": ["in cell 1 the two interfaces together hold much more O than the semiconductor's formula gives, as the search could add and remove atoms; a real contact with less O to draw on could have another barrier", "a negative interface energy may mean that the two crystals gain by reacting, or may come from where a free chemical potential was put in its range. The barrier is that of the arrangements found, and another search could give a different one", "the search could add or remove atoms at the chemical potentials given, as if from a reservoir, and the interface energy includes what that gained; had the two crystals been their only source, with pure elements left over, the same cells would give 1.65 J/m², or less if those elements reacted in turn"]}, "run_times": ["structure search with the learned potential PET-MAD (134 atoms): 673 s on 16 vCPUs (AMD EPYC).", "r²SCAN relaxation in our DFT code (134 atoms): 418 s on 16 vCPUs (AMD EPYC).", "r²SCAN single point in our DFT code (134 atoms): 847 s on 16 vCPUs (Intel Xeon)."]}